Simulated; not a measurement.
{"formula": "C15H14N2", "space_group": "Fdd2", "property": "electric field gradients and quadrupole couplings", "method": {"name": "r²SCAN+rVV10", "program": "dft", "known_error": "In our tests on 74 crystals, 83 quadrupole couplings of various elements lay typically 10% from the measured ones, and within 25% four times in five, though small ones can be far off."}, "notes": ["The gradients are for atoms at rest. Vzz is the tensor's principal value of largest size. A coupling is the size of eQVzz/h, for the isotope's tabulated quadrupole moment Q (Stone, IAEA, INDC(NDS)-0833, 2021). A site's number counts its element's sites in the structure's order.", "Our tests had no ²H, and no ¹⁴N in a molecule. Where water or a CH₃, NH₃ or NH₄ group turns, a measured coupling is an average, and can be far smaller.", "The remaining notes are on the crystal's structure and ground state.", "In a crystal of molecules, the gap in r²SCAN+rVV10 was typically 35 to 45% narrower than by G₀W₀ in our tests."], "values": {"sites": {"C1": {"Vzz_1e21_V_per_m2": -3.76, "asymmetry": 0.06}, "C2": {"Vzz_1e21_V_per_m2": -1.9, "asymmetry": 0.02}, "C3": {"Vzz_1e21_V_per_m2": 3.3, "asymmetry": 0.14}, "C4": {"Vzz_1e21_V_per_m2": 1.56, "asymmetry": 0.68}, "C5": {"Vzz_1e21_V_per_m2": -2.56, "asymmetry": 0.78}, "C6": {"Vzz_1e21_V_per_m2": 3.09, "asymmetry": 0.27}, "C7": {"Vzz_1e21_V_per_m2": 2.82, "asymmetry": 0.08}, "C8": {"Vzz_1e21_V_per_m2": 3.04, "asymmetry": 0.13}, "C9": {"Vzz_1e21_V_per_m2": 1.79, "asymmetry": 0.41}, "C10": {"Vzz_1e21_V_per_m2": 3.04, "asymmetry": 0.21}, "H1": {"Vzz_1e21_V_per_m2": 2.88, "asymmetry": 0.06, "isotope": "2H", "quadrupole_coupling_size_MHz": 0.199, "highest_NQR_line_MHz": 0.152}, "H2": {"Vzz_1e21_V_per_m2": 2.84, "asymmetry": 0.06, "isotope": "2H", "quadrupole_coupling_size_MHz": 0.196, "highest_NQR_line_MHz": 0.15}, "H3": {"Vzz_1e21_V_per_m2": 2.72, "asymmetry": 0.07, "isotope": "2H", "quadrupole_coupling_size_MHz": 0.188, "highest_NQR_line_MHz": 0.144}, "H4": {"Vzz_1e21_V_per_m2": 2.89, "asymmetry": 0.1, "isotope": "2H", "quadrupole_coupling_size_MHz": 0.2, "highest_NQR_line_MHz": 0.155}, "H5": {"Vzz_1e21_V_per_m2": 2.86, "asymmetry": 0.07, "isotope": "2H", "quadrupole_coupling_size_MHz": 0.197, "highest_NQR_line_MHz": 0.152}, "H6": {"Vzz_1e21_V_per_m2": 2.7, "asymmetry": 0.09, "isotope": "2H", "quadrupole_coupling_size_MHz": 0.187, "highest_NQR_line_MHz": 0.144}, "H7": {"Vzz_1e21_V_per_m2": 2.66, "asymmetry": 0.07, "isotope": "2H", "quadrupole_coupling_size_MHz": 0.184, "highest_NQR_line_MHz": 0.141}, "N1": {"Vzz_1e21_V_per_m2": -10.9, "asymmetry": 0.03, "Vzz_axis": "at 90° to its shortest bond (to C)", "isotope": "14N", "quadrupole_coupling_size_MHz": 5.37, "highest_NQR_line_MHz": 4.07}, "N2": {"Vzz_1e21_V_per_m2": -7.75, "asymmetry": 0.19, "Vzz_axis": "along c (towards a neighbouring C)", "isotope": "14N", "quadrupole_coupling_size_MHz": 3.83, "highest_NQR_line_MHz": 3.06}}}, "structure": {"cell": {"a": 9.17, "b": 15.884, "c": 15.057}, "sites": [["C", "8a", 0, 0, 0], ["C", "8a", 0, 0, 0.0941], ["C", "8a", 0, 0, 0.2804], ["C", "8a", 0, 0, 0.3777], ["C", "8a", 0, 0, 0.5663], ["C", "16b", 0.016, 0.4241, 0.6408], ["C", "16b", 0.0176, 0.4247, 0.7326], ["C", "16b", 0.0995, 0.451, 0.9259], ["C", "16b", 0.1022, 0.4518, 0.0177], ["C", "16b", 0.1222, 0.4653, 0.2055], ["H", "16b", 0.0267, 0.3653, 0.6051], ["H", "16b", 0.0302, 0.3657, 0.7678], ["H", "16b", 0.0249, 0.2401, 0.9299], ["H", "16b", 0.0679, 0.1637, 0.8025], ["H", "16b", 0.0716, 0.163, 0.6403], ["H", "16b", 0.1121, 0.4832, 0.275], ["H", "16b", 0.1232, 0.1464, 0.9512], ["N", "8a", 0, 0, 0.6569], ["N", "8a", 0, 0, 0.9231]], "relaxed_in": "r²SCAN+rVV10", "starting_structure": "a measured one from the Crystallography Open Database"}, "ground_state": {"method": "r²SCAN+rVV10", "program": "dft", "energy_above_hull_meV_per_atom": 178, "magnetic_order": "none"}, "notes_on_the_results": {"notes": ["By Löwdin's projections, N1's p orbital along the axis of Vzz holds 1.64 electrons, and the two across it 1.16 each on average; N2's p orbital along the axis of Vzz holds 1.49 electrons, and the two across it 1.12 each on average. These counts move charge from anions to cations, so they compare only between sites with like neighbours, and to about 0.03 electron. In our tests such counts followed large changes of a gradient, but not always those of about 10%.", "The remaining notes are on the crystal's structure and ground state.", "Its volume ends 7% smaller than in the measured structure from which it began. The calculation leaves out thermal and zero-point expansion."]}, "run_times": {"this_property": ["r²SCAN+rVV10 single point with electric field gradients (62 atoms, 72 k-points): 20 s on 16 vCPUs (AMD EPYC).", "r²SCAN+rVV10 single point (62 atoms, 72 k-points): 33 s on 16 vCPUs (AMD EPYC).", "Together these used 14 vCPU-minutes."]}}